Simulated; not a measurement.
{"formula": "Mn3Si2Se6", "space_group": "P-31c", "property": "Bader charges", "method": {"name": "r²SCAN, with Bader's analysis of the density", "program": "our DFT code", "known_error": "In our tests on over 100 crystals, our DFT code's and VASP's mean charges of an element differed by 0.01 e in the median, and by about 0.3 e at most, in perchlorates, where our DFT code's match a calculation with all the electrons."}, "notes": ["A Bader charge is not an oxidation state: in a salt it's usually smaller, and in an alloy it also counts how the atoms share the space.", "Our own script averages the atoms' charges, and gives any maximum of the density on a bond between two like atoms of a non-metal or metalloid to those atoms.", "The remaining notes are on the crystal's structure and ground state.", "r²SCAN can choose the wrong magnetic order, or give one to a crystal that really has none."], "caution": "The crystal's structure or ground state is in some doubt; see the notes after the results.", "structure": {"cell": {"a": 6.501, "c": 13.514}, "sites": [["Mn", "2c", "1/3", "2/3", 0.25], ["Mn", "4f", "1/3", "2/3", -0.0037], ["Si", "4e", 0, 0, 0.0849], ["Se", "12i", -0.0038, 0.3385, 0.6265]], "relaxed_in": "r²SCAN", "starting_structure": "a calculated one from the Materials Project"}, "values": {"mean_charges_e": {"Mn": 1.19, "Si": 1.66, "Se": -1.15}, "mean_basin_volumes_Å3": {"Mn": 12.8, "Si": 10.6, "Se": 31.3}}, "ground_state": {"method": "r²SCAN", "program": "our DFT code", "energy_above_hull_meV_per_atom": 9, "magnetic_order": "ferrimagnetic"}, "notes_on_the_results": {"notes": ["The remaining notes are on the crystal's structure and ground state.", "In rougher runs, whose k-points may differ, another magnetic order lies only 0.3 meV per Mn below the one that is given, and has a gap in r²SCAN that is about 0.5 eV wider.", "Without a U, the gap in r²SCAN of a compound with moments on an open d shell can be several times too narrow."]}, "run_times": {"this_property": ["Our DFT code, r²SCAN single point with Bader charges (22 atoms, 108 k-points, spin-polarised): 40 s on 16 vCPUs (AMD EPYC)."]}}